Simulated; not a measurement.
{"formula": "La2Ge3Si", "space_group": "Pmm2", "property": "optical response and colour of a metal", "method": {"name": "r²SCAN", "program": "dft", "known_error": "In our tests on 21 metals, its reflectance near 633 nm missed the measured one by 4 percentage points in the median, but by 19 to 28 in copper, TiN and AuAl₂, and in an earlier test by 38 in VN."}, "notes": ["The spectrum is that of independent particles, without local fields or spin–orbit coupling. The free electrons' damping isn't calculated, but taken as 0.1 eV. The transitions between bands are smeared by 0.1 eV, and their lifetimes, which would smooth peaks and dips, are left out.", "A reflectance is a flat surface's at normal incidence, and the colour is that of its mirror reflection in daylight. They and ε are means over polarisations. The film is free-standing and has that mean ε, and the sunlight is AM1.5G. The sphere is far smaller than the wavelength, and a value for a range is a mean over photon energy.", "r²SCAN misplaces the f levels of La, so the transitions from or to them are unreliable.", "The lowest plasmon is taken as the first energy at which ε₁ rises through zero with an ε₂ under 2, or under 5 if that zero is sharp. The strongest peak of energy loss can lie far higher. Over 8 eV ε₁ often grazes zero, so the plasmon can be many eV wide, and another zero could have counted. Its energy hasn't been tested against measurement."], "caution": "The crystal's structure or ground state is in some doubt; see the notes after the results.", "values": {"unscreened_plasma_energy_of_free_electrons_eV": 4.77, "least_unscreened_plasma_energy_over_polarisations_eV": 3.44, "polarisation_of_plasmon_and_onset": "along c", "lowest_plasmon_eV": 13.63, "interband_onset_eV": null, "reflectance_percent": {"450 nm": 51, "550 nm": 49, "633 nm": 53, "650 nm": 55}, "permittivity_at_633_nm": {"ε1": -4.5, "ε2": 15}, "interband_ε2": {"0.5 eV": 74, "0.75 eV": 41, "1 eV": 30, "1.25 eV": 28, "1.5 eV": 23, "2 eV": 15, "3 eV": 13, "5 eV": 7.9}, "plasmonic_quality_−ε1/ε2_at_633_nm": 0.3, "colour_CIELAB": {"L*": 76, "a*": 2, "b*": -1, "C*": 3}, "sunlight_absorbed_by_an_opaque_piece_percent": 39, "daylight_through_a_10_nm_film_percent": 29, "width_of_hyperbolic_range_eV": 0.0, "absorption_of_a_small_sphere_in_water_um2_per_um3": {"400 to 700 nm": 16, "700 to 1350 nm": 5.5}, "mean_interband_ε2_from_800_to_2500_nm": 36}, "structure": {"cell": {"a": 4.083, "b": 4.346, "c": 7.988}, "sites": [["La", "1a", 0, 0, 0], ["La", "1c", 0.5, 0, 0.4909], ["Ge", "1b", 0, 0.5, 0.321], ["Ge", "1b", 0, 0.5, 0.6572], ["Ge", "1d", 0.5, 0.5, 0.8432], ["Si", "1d", 0.5, 0.5, 0.1557]], "relaxed_in": "r²SCAN", "starting_structure": "a calculated one from the Alexandria database"}, "ground_state": {"method": "r²SCAN", "program": "dft", "energy_above_hull_meV_per_atom": 64, "magnetic_order": "none"}, "notes_on_the_results": {"notes": ["The free electrons' plasma energy is 4.77 eV (4.6 along a, 3.4 along b and 6.0 along c). The plasmon is given for light polarised along c, where the crystal conducts best. With the transitions between bands, the lowest plasmon lies at 13.63 eV, where that polarisation's ε₁ rises through zero and ε₂, with the free electrons' part, is 0.29.", "For light polarised along c, the ε₂ of the transitions between bands is already over 1 at 0.3 eV, the lowest energy that is looked at, so no onset is given. A clear window, in which it stays under 1 just above the plasmon, is looked for only where the plasmon lies under 5 eV.", "At 633 nm, by axis, ε is −5.7 + 16i along a, 0.56 + 8.3i along b and −8.5 + 22i along c. Depending on the polarisation, it reflects 58% along a, 38% along b and 63% along c, a contrast of 26 points by the unrounded values.", "The absorption of a small sphere of it in water has no strong, clear peak between 0.5 and 5 eV, but rises to 61 μm² per μm³ by 5 eV. The sphere's plasmon needs ε₁ near −3.5 and a small ε₂.", "From 1.94 eV to 4.36 eV, ε₁ is negative for one polarisation and positive for another, and that is the widest of several such stretches. But to count as hyperbolic it has to be larger in size than ε₂ in both, and no such range is 0.05 eV wide. Within that stretch it comes nearest at 2.44 eV, where ε is 1.3 + 15i along a, 5.4 + 11i along b and −9.7 + 19i along c.", "The remaining notes are on the crystal's structure and ground state.", "Another structure of this formula, one from OQMD in space group Imm2, lies 34 meV per atom below the crystal."]}, "run_times": {"this_property": ["r²SCAN single point with independent-particle optics (6 atoms, 432 k-points, 216-point k-mesh for the optics, 100 bands, k·p interpolation between the k-points): 2.0 min on 4 vCPUs (Intel Xeon)."]}}